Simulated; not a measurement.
{"formula": "Co(H2PO2)Cl·H2O", "space_group": "Pbca", "property": "orbital make-up of the electronic states", "method": {"name": "r²SCAN+U+rVV10 (U = 2.3 eV on Co), with Löwdin's projections of the states", "program": "our DFT code", "known_error": "In our tests on eleven compounds of Cr to Ni, VASP's U, which acts on other orbitals than our DFT code's, gave the d states 1 to 9 points more of the valence edge, in one made the lowest empty state another band's, and moved the d states' centre up by up to 0.4 eV and the anion's p down by up to 0.6 in the five where those were compared, while another choice of orbitals often changes a share by 10 to 60% of itself."}, "notes": ["Our DFT code projects the states on free atoms' orbitals, made orthogonal by Löwdin's method, and our own script averages over energy, so counts and shares are approximate.", "A shell's centre is the mean energy of the middle 80% of its filled states, over all its element's atoms, and its marks are the means around their 10% and 90% points. Its count includes its share of the bonds, so a formally empty shell has one too.", "What a shell has below the lowest energy that is counted, as in the 2s bands of N, O and F, is left out, so its count can be short.", "Energies are from the valence-band top, and states are counted down to −12 eV. A shell may have gaps between its marks, so its centre is a mean and needn't be a level. Weight in a distant band can pull a mark far out, and the centre too.", "The U lowers the filled states of the shell that it acts on and raises the empty ones, so these figures depend on its size.", "The shares of the highest filled and the lowest empty state are means over any states that are degenerate with them. Those within 0.3 eV can differ, since a flatter band nearby can outweigh that state.", "The rest of the states lies in shells that aren't named, such as most elements' outer s, or in no orbital, as between the atoms. Most metals' empty p shells aren't projected on, so their neighbours' counts and shares take in part of that weight.", "The remaining notes are on the crystal's structure and ground state.", "In our tests on oxides, the gap in r²SCAN with a U missed measured ones by 0.5 eV on average, and was about as often too wide as too narrow.", "r²SCAN+U+rVV10 can choose the wrong magnetic order, or give one to a crystal that really has none."], "caution": "The crystal's structure or ground state is in some doubt; see the notes after the results.", "structure": {"cell": {"a": 7.392, "b": 12.852, "c": 9.408}, "sites": [["Co", "8c", 0.1164, 0, 0.145], ["H", "8c", 0.0707, 0.5885, 0.0775], ["H", "8c", 0.1364, 0.7154, 0.284], ["H", "8c", 0.1989, 0.5902, 0.9407], ["H", "8c", 0.202, 0.2265, 0.4854], ["P", "8c", 0.2262, 0.656, 0.387], ["O", "8c", 0.0835, 0.5891, 0.4619], ["O", "8c", 0.118, 0.0958, 0.3205], ["O", "8c", 0.1965, 0.594, 0.0438], ["Cl", "8c", 0.1235, 0.1042, 0.7355]], "relaxed_in": "r²SCAN+U+rVV10 (U = 2.3 eV on Co)", "starting_structure": "a measured one from the Crystallography Open Database"}, "values": {"filled_shells": {"Co 3d": {"electrons_per_atom": 7.2, "centre_eV": -2.28, "lower_mark_eV": -5.0, "upper_mark_eV": -0.2}, "H 1s": {"electrons_per_atom": 0.7, "centre_eV": -5.53, "lower_mark_eV": -9.5, "upper_mark_eV": -1.5}, "P 3p": {"electrons_per_atom": 1.9, "centre_eV": -5.65, "lower_mark_eV": -7.8, "upper_mark_eV": -2.9}, "O 2p": {"electrons_per_atom": 5.1, "centre_eV": -3.8, "lower_mark_eV": -7.5, "upper_mark_eV": -1.3}, "Cl 3p": {"electrons_per_atom": 5.7, "centre_eV": -1.71, "lower_mark_eV": -3.5, "upper_mark_eV": -0.5}}, "shares_within_0.3_eV_of_the_valence_band_top_percent": {"Co 3d": 62, "Cl 3p": 19, "O 2p": 15, "H 1s": 2, "the rest": 2}, "shares_within_0.3_eV_of_the_conduction_band_bottom_percent": {"Co 3d": 95, "O 2p": 2, "Cl 3p": 1, "P 3p": 1, "the rest": 2}, "shares_of_the_highest_filled_state_percent": {"Co 3d": 55, "Cl 3p": 26, "O 2p": 15, "H 1s": 3, "the rest": 1}, "shares_of_the_lowest_empty_state_percent": {"Co 3d": 92, "O 2p": 2, "P 3p": 2, "the rest": 4}}, "ground_state": {"method": "r²SCAN+U+rVV10", "program": "our DFT code", "energy_above_hull_meV_per_atom": 15, "magnetic_order": "antiferromagnetic"}, "notes_on_the_results": {"notes": ["The remaining notes are on the crystal's structure and ground state.", "The lowest calculated mixture of competing phases rests on the fitted energy of Co, with which that metal's compounds are usually off by 0.1 eV for each of its atoms, and seldom by over 0.3. Alloys and other metal-rich compounds of Co are left out in r²SCAN+U+rVV10, and one of them might lower the mixture.", "The electrons with a U may settle in several states, and this is the lowest that a search found in this cell."]}, "run_times": {"this_property": ["Our DFT code, r²SCAN+U+rVV10 single point with density of states (80 atoms, 36 k-points, 240-point k-mesh for the density of states, spin-polarised): 11 min on 16 vCPUs (AMD EPYC)."]}}